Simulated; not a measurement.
{"formula": "HfO2", "space_group": "Pca2_1", "property": "point defect", "of": {"defect": "Ru on Hf's site"}, "method": {"name": "DD-RSH-CAM supercell at one k-point, with the atoms relaxed from where r²SCAN left them after a search in PBEsol, and corrected for its size", "program": "VASP 6.6.1, with our DFT code for the band gap and the permittivities, and pydefect 0.10.1 for the correction", "known_error": "Only four levels of V to Ni in semiconductors were checked, which were 0.5 eV from measured ones on average and up to 1.2; those tests had no relaxation in the hybrid and no 4d or 5d guest. This method failed a later check on impurities of many sorts, though it would have passed without the cases in Ge. It missed 6 of 24 measured levels, and we allowed at most a fifth. With each missed one put at a band edge, it was off by 19% of the gap on average, and a guess of mid-gap by 28%. That leaves out 82 more, which it hadn't settled or hadn't been run for. Of the 17 in hosts other than Ge it missed 3, and was off by 14%, against that guess's 25%."}, "notes": ["Charges from +4 to −4 were calculated, in a supercell of 96 atoms whose images lie 10.5 Å apart. There, at one mean-value k-point, away from Γ, VASP relaxed 95 defect structures with PBEsol, and then, with r²SCAN, the best at each charge that the defect held. A relaxation stops, often at its first step in the second functional, once it is predicted to gain under 4 meV more in the first or 8 meV in the second, and that gain is counted. One that runs out of steps may have up to 50 meV left. The size correction (after Kumagai and Oba) uses a static permittivity of 19 to 24 by axis.", "The remaining notes are on the crystal's structure and ground state.", "The gap in r²SCAN is typically 20 to 30% too narrow, by our tests."], "caution": "Some of these results are doubtful; see the notes after them.", "structure": {"cell": {"a": 5.247, "b": 5.031, "c": 5.06}, "sites": [["Hf", "4a", 0.0325, 0.233, 0], ["O", "4a", 0.133, 0.43, 0.3602], ["O", "4a", 0.2321, 0.9611, 0.7499]], "relaxed_in": "r²SCAN", "starting_structure": "a calculated one from the Materials Project"}, "values": {"stable_charges": null, "transition_levels": null}, "ground_state": {"method": "r²SCAN", "program": "our DFT code", "energy_above_hull_meV_per_atom": 20, "magnetic_order": "none"}, "notes_on_the_results": {"notes": ["VASP then relaxed the perfect cell and nine of the defect's structures in DD-RSH-CAM, on the same lattice. The perfect cell's atoms moved by up to 0.05 Å, which gained 0.15 eV, and the defect's structures were given the same moves beforehand. The valence-band top is the perfect cell's highest level, moved by r²SCAN's step from its k-point to the true top. The gap of 7.19 eV is DD-RSH-CAM's by our DFT code on r²SCAN's structure, plus the 0.07 eV by which relaxing widened it at the cell's k-point. These values leave out spin–orbit coupling, which narrows the ground state's gap by 0.05 eV. DD-RSH-CAM's share of exact exchange falls from 100% at short range to 21% at long range, which is the inverse of the crystal's electronic permittivity, and is half way between at 0.3 Å. Where a band edge is made of d levels whose shell isn't full, DD-RSH-CAM's gap can be far too wide: by 1 to 3 eV in the monoxides from MnO to NiO (Liu et al., 2020, J. Phys.: Condens. Matter 32, 015502). In our tests it is 0.7 eV too wide in TiO₂, whose shell is empty, and in LiCoO₂, whose cobalt has no moment, it is 6.5 eV where HSE06 gives 4.2.", "With r²SCAN, VASP also ran the states that are stable or nearly so in a larger supercell, of 192 atoms whose images lie 14.3 Å apart, but at a charge of +3, a carrier that was held in the first cell didn't stay localised there. So they all keep the first cell's energies, of which that state's is less sure than usual.", "Its levels in DD-RSH-CAM aren't settled, since not every run finished soundly.", "Counting from the valence-band top, the study from r²SCAN's energies, in HSE06's gap of 6.1 eV, has (+4/+3) at 0.12 eV; (+3/+2) at 0.24 eV; (+2/+1) at 0.86 eV; (+1/0) at 2.10 eV; (0/−1) at 2.79 eV; (−1/−2) at 3.82 eV; (−2/−4) at 4.66 eV. That puts (+4/+3) 5.96 eV, (+3/+2) 5.85 eV, (+2/+1) 5.23 eV, (+1/0) 3.99 eV, (0/−1) 3.30 eV, (−1/−2) 2.26 eV and (−2/−4) 1.43 eV below HSE06's conduction-band bottom.", "These further numbers aren't settled. By DD-RSH-CAM's own states, at +4, +2, +1, 0, −1, −2, −3 and −4, (+4/+2) lies 0.04 eV above the valence-band top, (+2/+1) lies 0.56 eV above the valence-band top, (+1/0) lies 2.30 eV above the valence-band top, (0/−1) lies 3.15 eV above the valence-band top, (−1/−2) lies 2.72 eV below the conduction-band bottom and (−2/−4) lies 1.59 eV below the conduction-band bottom.", "The functionals r²SCAN and HSE06 agree that this defect can turn positive (a donor level) or negative (an acceptor level), but not on its charges: in r²SCAN it is stable at a charge of +4, +3, +2, +1, 0, −1, −2 and −4; in HSE06 at +2, +1, 0, −1, −2 and −4. A level counts here however deep it is, and needn't dope the crystal. The defect has no settled list of charges in DD-RSH-CAM. Of the levels that can be compared, (+2/+1) differs most: r²SCAN and HSE06 put it 14% and 7% of the way up their gaps, and differ by 7% of the gap. Levels that aren't settled in DD-RSH-CAM are left out of this comparison, and the functionals may differ more on those. These results aren't independent: each hybrid starts from r²SCAN's structures and spins and tries no other charge, and r²SCAN takes HSE06's band edges.", "Across a series of dopants on Hf's site in this crystal, r²SCAN, HSE06 and DD-RSH-CAM mostly agree on the trend of the levels that all three give as values. Among 10 dopants, 29 pairs of those levels have the same charges and lie at least 5% of the gap apart in some functional, and all three put 26 of these pairs in the same order. That leaves out any level that one of them doesn't settle, on which they may agree less. On whether a dopant can turn positive, negative, both or neither anywhere in the gap, they agree for 10 of the 10 whose stable charges all three give.", "The remaining notes are on the crystal's structure and ground state.", "The crystal lies 20 meV per atom above another structure of this formula, a measured one (COD 1528988) in space group P2_1/c."]}, "run_times": {"this_property": ["Our DFT code, r²SCAN DFPT permittivity and Born charges with their ground state (12 atoms, 96 k-points, further k-points of its own for the field's response): 10 s on 16 vCPUs (AMD EPYC).", "Our DFT code, RPA@r²SCAN dielectric matrix at one q-point with its ground state (12 atoms, 4 k-points, 1,199 empty bands, 150 eV screening cutoff): 20 s on 16 vCPUs (AMD EPYC).", "Our DFT code, DD-RSH-CAM single point (12 atoms, 36 k-points): 30 s on 16 vCPUs (AMD EPYC).", "Our DFT code, DD-RSH-CAM's screened stand-in single point with band energies (12 atoms, 36 k-points, bands at 10 k-points): 87 s on 16 vCPUs (AMD EPYC).", "Our DFT code, r²SCAN single point (12 atoms, 96 k-points): 13 s on 4 vCPUs (AMD EPYC).", "Our DFT code, HSE06 single point with band energies (12 atoms, 36 k-points, bands at 10 k-points): 60 s on 16 vCPUs (AMD EPYC).", "Our DFT code, r²SCAN single point with band energies (12 atoms, 128 k-points, bands at 4 k-points): 17 s on 4 vCPUs (AMD EPYC).", "Our DFT code, r²SCAN DFPT Γ-point phonons, permittivity and Born charges with their ground state (12 atoms, 96 k-points, further k-points of its own for the field's response): 32 s on 16 vCPUs (AMD EPYC).", "pydefect, finite-size charge corrections, 96 runs: 1 to 3 s each on 4 vCPUs, summing to 3.6 min.", "Its runs, timed or not, include those on the perfect crystal, and the semilocal search for the defect's structures."]}}